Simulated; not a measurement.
{"formula": "RbKAuSb", "space_group": "Ama2", "property": "effective masses", "method": {"name": "r²SCAN+rVV10 without spin–orbit coupling or phonons, as the bare bands' conductivity masses, averaged over each edge's carriers at 300 K", "program": "The DFT code and BoltzTraP2 26.3.1", "known_error": "In our tests against HSE06 with spin–orbit coupling, r²SCAN's mean masses were 8% off for the electrons of 12 semiconductors and 13% off for the holes of nine, which were mostly too light."}, "notes": ["A carrier's mass is the harmonic mean over directions.", "The distance to the next band is the least at one k-point, among the states within 0.1 eV of the edge.", "Spin–orbit coupling on its heavy atoms can change the masses markedly.", "Coordinates of k are in the reciprocal axes of the conventional cell.", "The remaining notes are on the crystal's structure and ground state.", "The gap in r²SCAN+rVV10 is typically 20 to 30% too narrow, by our tests."], "caution": "The crystal's structure or ground state is in some doubt; see the notes after the results.", "values": {"electron_mass_mₑ": 0.41, "electron_masses_by_direction_mₑ": {"along a": 0.22, "along c": 0.62, "along b": 0.88}, "electron_density_of_states_mass_mₑ": 0.47, "effective_density_of_conduction_states_at_300_K_per_cm3": 8.2e+18, "conduction_bottom_at": "Γ", "distance_to_the_next_conduction_band_eV": 0.46, "hole_mass_mₑ": 2.0, "hole_masses_by_direction_mₑ": {"along b": 1.6, "along a": 1.8, "along c": 3.3}, "hole_density_of_states_mass_mₑ": 2.2, "effective_density_of_valence_states_at_300_K_per_cm3": 8e+19, "valence_top_at": "zone-boundary point k = (0, 0, 1)", "distance_to_the_next_valence_band_eV": 0.53}, "structure": {"cell": {"a": 6.635, "b": 7.874, "c": 10.66}, "sites": [["Rb", "4b", 0.25, 0.1708, 0], ["K", "4b", 0.25, 0.1703, 0.3366], ["Au", "4a", 0, 0, 0.677], ["Sb", "4b", 0.25, 0.2631, 0.6676]], "relaxed_in": "r²SCAN+rVV10", "starting_structure": "a calculated one from the Open Quantum Materials Database"}, "ground_state": {"method": "r²SCAN+rVV10", "program": "dft", "energy_above_hull_meV_per_atom": 6, "magnetic_order": "none"}, "notes_on_the_results": {"notes": ["The remaining notes are on the crystal's structure and ground state.", "The crystal lies 6 meV per atom above another structure of this formula, one from OQMD in space group P2_1/m."]}, "run_times": {"this_property": ["r²SCAN+rVV10 single point with band energies (8 atoms, 36 k-points, bands at 42 k-points): 24 s on 4 vCPUs (Intel Xeon).", "r²SCAN+rVV10 single point with band energies, 5 runs (8 atoms, 36 k-points): from 12 s (bands at 258 k-points) to 22 s (bands at 247 k-points) on 16 vCPUs (Intel Xeon), summing to 83 s.", "BoltzTraP2, band interpolation and Boltzmann transport (8 atoms, 5 bands, 714 irreducible k-points): 16 s on 4 vCPUs (Intel Xeon).", "Together these used 25 vCPU-minutes."]}}